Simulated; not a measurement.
{"material": "amorphous SiO₂/largely crystalline HfO₂ with an oxide layer of 75% Yb and 25% Sr", "family": "dipole layers between amorphous silica and largely crystalline hafnia", "design": {"dopant": "Yb", "codopant": "Sr", "share": 25}, "added_cations_1e14_per_cm2": {"Sr": 1.81, "Yb": 5.44}, "method": "Learned potentials made this structure. NEP89 quenched the two films, and PET-MAD relaxed them, and then, with every mass set to 25 u, melted the middle of the stack at 5000 K, held it at 3200 K for 4.5 ps, cooled it to 1400 K in 9 ps and then to 100 K, and relaxed it. r²SCAN in VASP at 420 eV (PAW, Γ point, dipole correction) then relaxed it for up to 12 steps, towards 0.12 eV/Å. Atoms tagged 0 stayed where the potentials put them, and those tagged 2 moved as one body. A threshold shift is the vacuum step of a blank, which is the same stack with a layer of HfO₂, less this stack's. The learned potential is poor for open 4f shells, so it melted Lu in place of Yb, and only the DFT relaxation tells the two apart. There Yb is trivalent, with its 4f electrons held in the core, so their levels are left out of the gap. Our DFT code has no PAW file of Eu, Gd or Yb with 4f in the core, so VASP calculated these cells. The undoped ones are our DFT code's.", "check_against_measurements": "This method missed its check: for six elements, differences between mean shifts were 0.32 V off, where 0.25 was allowed and predicting no change gives 0.44. That supports a large change's direction, and not its size. The other quantities are unchecked. Measured with Sr alone, in other stacks: the most negative of five caps of unknown dose (Kirsch et al., Applied Physics Letters, 2008), whose shifts were 0.25 to 0.6 V in size (Sivasubramani et al., VLSI Symposium 2007). No measured shift was compared for Yb.", "limits": "There is no silicon channel, gate metal or fixed charge, and the layer was put at the interface by hand. The potentials have no explicit long-range electrostatics. PET-MAD's energies favour large dipoles more than r²SCAN's do, so it probably exaggerates differences between layers. The slab's free faces can set its gap. The melt's height is fixed by an assumed volume for each oxide, which the added thickness mostly repeats.", "note": "This is one small glass. Its step scatters from glass to glass by 0.6 to 1.2 V, depending on the layer, so only the mean of many is a prediction. A state's shares are of its weight inside VASP's PAW spheres, and another division would give other shares.", "zero_of_the_shifts": "The blank only adds HfO₂ to HfO₂, which should shift nothing, yet its vacuum step lies 0.26 ± 0.05 V from that of the stack with no layer, for an unknown cause. So the zero of these shifts is unsure by about that much, and those from the blank were mostly more negative than the measured ones.", "threshold_shift_of_all_cells_V": {"mean": -0.468, "standard_error": 0.078, "cells": 127, "mean_from_the_stack_with_no_layer": -0.205}, "r2SCAN": {"vacuum_step_hafnia_less_silica_eV": -1.361, "slab_gap_eV": 3.844, "highest_filled_state_shares": {"O": 0.94, "Si": 0.02, "Hf": 0.01, "Yb": 0.03, "Sr": 0.0}, "lowest_empty_state_shares": {"O": 0.15, "Si": 0.0, "Hf": 0.85, "Yb": 0.0, "Sr": 0.0}, "threshold_shift_V": -0.335, "largest_force_left_eV_per_angstrom": 0.406, "dopants": {"Sr": {"effective_coordination_number": 5.51, "oxygen_bond_angstrom": 2.535, "share_of_its_oxygens_on_Si": 0.91, "share_of_its_oxygens_on_Hf": 0.09}, "Yb": {"effective_coordination_number": 4.87, "oxygen_bond_angstrom": 2.173, "share_of_its_oxygens_on_Si": 0.65, "share_of_its_oxygens_on_Hf": 0.46}}, "Si_O_Si_bridges": 38, "oxygens_on_one_Si": 20, "O_O_bonds": 0}, "structure_from_the_learned_potentials": {"cell_angstrom": [10.5, 10.5, 29.0], "elements": "O O O O O Si Si O O O O O O O Si O O Si O O O Si Si Si Si O O Si O O O Si O Si O O O O O O O Si O O O Si O Si O O Si Si O O Si O Si O O Si Si O O O Si O Si O O Si O Si O O O O Hf Hf O Hf Hf O O O O O O O O Hf O O Hf Hf O Hf O Hf Hf O O O Hf O Hf Hf O Hf O Hf O O O O Hf O Hf Hf O Hf O Hf O Hf O O O O O O O O O O O O O O O Hf Hf Hf O O O O Yb Yb O O Yb O Sr O Yb Sr O Yb O Yb O O O", "tags": "0001000011000001111000010111010011111001001001101011111011010011100111102112122122111112222121222111112112221121221212221112111222121122212121121111111111111111111", "positions_angstrom": [[8.595, 2.858, 5.194], [7.49, 2.323, 7.504], [4.572, 2.184, 7.789], [1.868, 2.783, 16.386], [8.938, 7.068, 8.446], [7.246, 3.088, 6.096], [4.482, 1.883, 6.2], [7.182, 4.684, 6.378], [7.447, 3.033, 11.869], [5.936, 8.504, 12.488], [0.291, 10.341, 7.859], [3.583, 8.041, 5.742], [9.866, 8.601, 6.153], [5.073, 6.066, 6.307], [10.054, 2.414, 5.796], [1.397, 2.653, 12.811], [2.478, 6.177, 12.408], [4.083, 2.941, 9.178], [2.724, 2.234, 9.826], [5.875, 2.416, 5.516], [7.478, 7.368, 6.344], [3.532, 6.531, 6.346], [8.811, 2.454, 8.426], [2.796, 4.077, 16.489], [6.568, 6.095, 6.881], [8.742, 3.645, 9.454], [10.486, 10.193, 12.801], [4.985, 5.327, 14.935], [2.935, 6.519, 7.867], [3.65, 4.539, 9.441], [10.207, 0.818, 5.459], [3.209, 9.513, 6.33], [9.359, 2.274, 13.72], [0.481, 9.539, 11.444], [7.755, 7.226, 15.77], [5.684, 4.488, 13.742], [8.994, 1.143, 9.339], [2.65, 5.409, 5.533], [6.499, 6.269, 8.502], [5.284, 2.827, 10.206], [4.184, 0.282, 5.955], [2.167, 3.931, 6.074], [1.449, 5.91, 9.969], [8.343, 9.506, 7.971], [10.048, 2.59, 7.407], [7.747, 6.646, 9.529], [4.111, 0.672, 14.903], [9.527, 10.202, 8.868], [7.89, 5.524, 10.691], [0.786, 3.398, 5.37], [10.5, 3.363, 13.143], [5.626, 0.883, 15.21], [9.908, 9.467, 10.234], [4.028, 0.045, 10.092], [1.994, 7.004, 11.12], [2.064, 4.099, 7.708], [3.86, 9.063, 9.428], [0.568, 9.922, 16.306], [1.741, 9.798, 5.734], [8.424, 4.022, 11.001], [8.673, 8.107, 7.177], [3.147, 9.31, 7.932], [0.852, 7.988, 11.695], [3.488, 4.525, 15.052], [6.431, 8.862, 11.006], [3.262, 2.797, 5.669], [2.335, 5.307, 8.779], [3.929, 3.883, 17.7], [7.628, 7.939, 10.465], [2.924, 0.976, 10.845], [5.404, 8.638, 9.701], [0.245, 10.005, 6.269], [3.803, 2.739, 23.739], [4.679, 2.767, 19.956], [1.89, 1.263, 18.906], [1.361, 2.738, 23.8], [8.794, 0.872, 19.699], [2.51, 4.488, 23.374], [9.011, 7.987, 21.785], [8.959, 8.106, 19.495], [10.422, 6.237, 22.275], [9.051, 9.742, 23.735], [4.983, 6.133, 20.178], [2.721, 9.388, 19.047], [2.751, 6.53, 19.125], [4.721, 6.882, 14.718], [7.137, 4.064, 18.609], [9.051, 2.742, 23.738], [6.609, 2.74, 23.792], [2.509, 0.987, 23.373], [6.29, 0.99, 21.974], [7.972, 6.467, 18.876], [7.756, 4.489, 23.366], [3.635, 4.637, 19.666], [1.361, 9.736, 23.798], [10.424, 2.739, 22.269], [9.013, 0.996, 21.782], [3.664, 0.764, 19.612], [0.896, 9.988, 18.26], [0.168, 7.936, 18.21], [6.099, 2.277, 15.996], [9.944, 0.986, 18.107], [2.51, 7.986, 23.375], [5.405, 8.175, 18.09], [0.932, 6.056, 18.442], [5.172, 6.24, 22.265], [6.286, 4.49, 21.975], [7.757, 7.988, 23.367], [7.642, 9.617, 19.913], [5.8, 2.709, 17.952], [3.763, 0.99, 21.788], [6.245, 10.072, 16.008], [6.61, 6.24, 23.791], [3.803, 9.742, 23.745], [7.581, 5.609, 16.907], [3.761, 7.994, 21.788], [4.146, 7.954, 19.56], [7.76, 0.99, 23.365], [1.038, 0.988, 21.984], [10.425, 9.737, 22.268], [10.185, 6.235, 20.177], [8.746, 4.672, 19.69], [5.016, 9.778, 20.171], [5.172, 2.739, 22.266], [8.337, 4.278, 15.8], [9.89, 4.703, 18.051], [1.728, 4.23, 19.305], [1.036, 4.49, 21.988], [1.363, 6.237, 23.806], [3.806, 6.24, 23.742], [10.259, 9.788, 20.079], [6.611, 9.74, 23.793], [5.75, 5.113, 16.364], [6.55, 1.188, 13.81], [9.008, 4.495, 21.783], [3.759, 4.493, 21.785], [9.051, 6.239, 23.747], [9.683, 2.793, 20.054], [1.038, 7.984, 21.986], [6.45, 9.84, 18.133], [5.172, 9.74, 22.269], [9.432, 8.671, 15.844], [7.182, 1.36, 18.634], [6.288, 7.99, 21.976], [8.345, 9.424, 14.375], [1.872, 5.428, 16.702], [8.534, 0.39, 12.936], [6.298, 8.325, 14.569], [1.659, 0.017, 10.934], [0.294, 4.561, 14.171], [1.537, 6.092, 14.478], [8.374, 9.06, 17.659], [1.826, 0.919, 14.499], [2.99, 7.994, 10.287], [0.56, 2.787, 18.128], [3.415, 3.939, 12.175], [3.711, 1.436, 12.172], [5.826, 1.506, 11.663], [7.074, 10.386, 11.199], [7.392, 3.275, 14.289], [9.815, 4.059, 11.812], [4.815, 0.855, 18.015], [0.156, 7.373, 15.166]]}, "structure_after_r2SCAN": {"cell_angstrom": [10.5, 10.5, 29.0], "elements": "O O O O O Si Si O O O O O O O Si O O Si O O O Si Si Si Si O O Si O O O Si O Si O O O O O O O Si O O O Si O Si O O Si Si O O Si O Si O O Si Si O O O Si O Si O O Si O Si O O O O Hf Hf O Hf Hf O O O O O O O O Hf O O Hf Hf O Hf O Hf Hf O O O Hf O Hf Hf O Hf O Hf O O O O Hf O Hf Hf O Hf O Hf O Hf O O O O O O O O O O O O O O O Hf Hf Hf O O O O Yb Yb O O Yb O Sr O Yb Sr O Yb O Yb O O O", "tags": "0001000011000001111000010111010011111001001001101011111011010011100111102112122122111112222121222111112112221121221212221112111222121122212121121111111111111111111", "positions_angstrom": [[8.595, 2.858, 5.194], [7.49, 2.323, 7.504], [4.572, 2.184, 7.789], [1.422, 3.178, 16.116], [8.938, 7.068, 8.446], [7.246, 3.088, 6.096], [4.482, 1.883, 6.2], [7.182, 4.684, 6.378], [7.427, 2.912, 11.731], [5.693, 8.82, 12.313], [0.291, 10.341, 7.859], [3.583, 8.041, 5.742], [9.866, 8.601, 6.153], [5.073, 6.066, 6.307], [10.054, 2.414, 5.796], [1.233, 2.846, 12.696], [2.511, 6.247, 12.38], [4.038, 2.945, 9.154], [2.644, 2.205, 9.671], [5.875, 2.416, 5.516], [7.478, 7.368, 6.344], [3.532, 6.531, 6.346], [8.811, 2.454, 8.426], [2.411, 4.422, 16.173], [6.568, 6.095, 6.881], [8.769, 3.685, 9.403], [10.396, 10.264, 12.699], [4.774, 5.512, 14.726], [2.935, 6.519, 7.867], [3.621, 4.539, 9.457], [10.207, 0.818, 5.459], [3.209, 9.513, 6.33], [9.295, 2.474, 13.692], [0.422, 9.549, 11.387], [7.46, 7.577, 15.638], [5.464, 4.659, 13.536], [9.036, 1.154, 9.357], [2.65, 5.409, 5.533], [6.499, 6.269, 8.502], [5.206, 2.83, 10.215], [4.184, 0.282, 5.955], [2.167, 3.931, 6.074], [1.447, 5.975, 9.945], [8.343, 9.506, 7.971], [10.048, 2.59, 7.407], [7.722, 6.649, 9.523], [3.793, 1.477, 14.728], [9.527, 10.202, 8.868], [7.697, 5.48, 10.642], [0.786, 3.398, 5.37], [10.381, 3.595, 13.084], [5.326, 1.289, 14.977], [9.871, 9.358, 10.181], [4.016, 0.066, 10.068], [2.037, 7.048, 11.086], [2.064, 4.099, 7.708], [3.9, 9.083, 9.382], [0.13, 10.367, 16.092], [1.741, 9.798, 5.734], [8.318, 4.016, 10.918], [8.673, 8.107, 7.177], [3.147, 9.31, 7.932], [0.906, 8.036, 11.76], [3.235, 4.798, 14.796], [6.435, 8.948, 10.888], [3.262, 2.797, 5.669], [2.335, 5.307, 8.779], [3.467, 4.346, 17.441], [7.587, 7.9, 10.52], [2.806, 0.977, 10.714], [5.461, 8.721, 9.546], [0.245, 10.005, 6.269], [3.162, 3.358, 23.372], [4.109, 3.389, 19.687], [1.323, 1.916, 18.628], [0.721, 3.357, 23.433], [8.226, 1.479, 19.345], [1.87, 5.107, 23.007], [8.37, 8.606, 21.418], [8.36, 8.672, 19.199], [9.782, 6.856, 21.908], [8.411, 10.362, 23.368], [4.317, 6.737, 19.838], [2.147, 10.046, 18.765], [2.159, 7.168, 18.617], [4.644, 7.089, 14.578], [6.808, 4.522, 18.286], [8.41, 3.361, 23.371], [5.969, 3.359, 23.426], [1.869, 1.606, 23.006], [5.65, 1.609, 21.607], [7.437, 7.007, 18.559], [7.116, 5.108, 23.0], [3.007, 5.242, 19.307], [0.721, 10.355, 23.431], [9.784, 3.358, 21.902], [8.373, 1.615, 21.415], [3.139, 1.446, 19.243], [0.348, 10.622, 18.047], [-0.446, 8.601, 17.966], [6.011, 2.59, 15.746], [9.396, 1.591, 17.761], [1.87, 8.605, 23.008], [4.794, 8.764, 17.802], [0.4, 6.727, 17.776], [4.532, 6.859, 21.898], [5.646, 5.109, 21.609], [7.117, 8.608, 23.0], [7.069, 10.207, 19.61], [5.372, 3.333, 17.536], [3.122, 1.609, 21.421], [5.726, 10.397, 15.748], [5.97, 6.859, 23.424], [3.163, 10.361, 23.378], [7.394, 5.867, 16.587], [3.121, 8.613, 21.421], [3.503, 8.559, 19.213], [7.119, 1.609, 22.998], [0.398, 1.608, 21.617], [9.785, 10.356, 21.902], [9.687, 6.834, 19.791], [8.306, 5.304, 19.386], [4.432, 10.41, 19.809], [4.532, 3.358, 21.899], [8.132, 4.725, 15.28], [9.323, 5.353, 17.592], [1.119, 4.917, 18.836], [0.396, 5.109, 21.621], [0.723, 6.856, 23.439], [3.166, 6.859, 23.375], [9.656, 10.407, 19.773], [5.971, 10.359, 23.426], [5.515, 5.144, 16.159], [6.298, 1.352, 13.597], [8.367, 5.115, 21.416], [3.119, 5.113, 21.418], [8.411, 6.858, 23.38], [9.187, 3.4, 19.713], [0.398, 8.603, 21.619], [5.851, 10.413, 17.907], [4.532, 10.36, 21.903], [9.056, 9.016, 15.841], [6.605, 1.913, 18.357], [5.648, 8.61, 21.609], [8.103, 9.681, 14.219], [1.592, 5.825, 16.338], [8.478, 0.651, 12.807], [6.081, 8.656, 14.403], [1.559, -0.002, 10.755], [0.19, 4.868, 14.017], [1.223, 6.518, 14.297], [7.803, 9.63, 17.39], [1.503, 1.168, 14.397], [3.043, 8.034, 10.276], [0.0, 3.385, 17.749], [3.351, 3.95, 12.212], [3.516, 1.44, 12.06], [5.624, 1.336, 11.513], [7.15, 10.431, 11.04], [7.208, 3.462, 13.999], [9.652, 4.26, 11.783], [4.293, 1.498, 17.655], [-0.132, 7.496, 15.666]]}, "run_times": ["melt and quench of 2 cells with the learned potential PET-MAD, 64 runs (163 atoms): 2,283 to 5,986 s each on 4 vCPUs (AMD EPYC, Intel Xeon).", "r²SCAN relaxation in VASP, 127 runs (163 atoms): 1,312 to 5,011 s each on 16 vCPUs (AMD EPYC, Intel Xeon).", "HSE06 single point in VASP, 4 runs (163 atoms): 970 to 1,998 s each on 16 vCPUs (AMD EPYC)."]}